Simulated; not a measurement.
{"formula": "Cr21Fe2C6", "space_group": "Fm-3m", "property": "orbital make-up of the electronic states", "method": {"name": "r²SCAN, with Löwdin's projections of the states", "program": "our DFT code", "known_error": "In our tests on 61 crystals, our DFT code and VASP agreed within 0.05 eV on a centre and 1 point on a share nine times in ten, but another choice of orbitals often changes a share by 10 to 60% of itself, and typically moves a centre by 0.1 eV, or by 0.3 for an early metal's d and 0.7 for a metal's p."}, "notes": ["Our DFT code projects the states on free atoms' orbitals, made orthogonal by Löwdin's method, and our own script averages over energy, so counts and shares are approximate.", "A shell's centre is the mean energy of the middle 80% of its filled states, over all its element's atoms, and its marks are the means around their 10% and 90% points. Its count includes its share of the bonds, so a formally empty shell has one too.", "Energies are from the Fermi level, and states are counted down to −12 eV, or −17 for Cr 3d and C 2p. A shell may have gaps between its marks, so its centre is a mean and needn't be a level. Weight in a distant band can pull a mark far out, and the centre too.", "Densities of states are of both spins, and are converged to about 5%, except beside narrow peaks and in dips. Those at the Fermi level are averaged over about 0.1 eV, so beside a steep edge they take in its tail.", "The rest of the states lies in shells that aren't named, such as most elements' outer s, or in no orbital, as between the atoms. Most metals' empty p shells aren't projected on, so their neighbours' counts and shares take in part of that weight.", "The remaining notes are on the crystal's structure and ground state.", "r²SCAN puts the magnetic metals Cr, Fe and Co too low in energy beside many of their compounds, so one that has been made can seem unstable, most of all where that element is among its competing phases.", "r²SCAN can give a metal moments that are too large, or that the real one lacks, and can choose the wrong order."], "structure": {"cell": {"a": 10.558}, "sites": [["Cr", "4a", 0, 0, 0], ["Cr", "32f", 0.3818, 0.3818, 0.3818], ["Cr", "48h", 0, 0.1696, 0.1696], ["Fe", "8c", 0.25, 0.25, 0.25], ["C", "24e", 0.2755, 0, 0]], "relaxed_in": "r²SCAN", "starting_structure": "a calculated one from the Materials Project"}, "values": {"filled_shells": {"Cr 3d": {"electrons_per_atom": 5.1, "centre_eV": -2.41, "lower_mark_eV": -5.4, "upper_mark_eV": -0.6}, "Fe 3d": {"electrons_per_atom": 6.5, "centre_eV": -3.41, "lower_mark_eV": -4.5, "upper_mark_eV": -1.3}, "C 2p": {"electrons_per_atom": 3.4, "centre_eV": -5.17, "lower_mark_eV": -6.7, "upper_mark_eV": -2.7}}, "states_at_the_fermi_level_per_eV_per_atom": 0.61, "mean_states_per_eV_per_atom_in_ranges_from_the_fermi_level": {"−1.5 to 0 eV": 0.84, "−0.3 to 0 eV": 0.66, "0 to 0.3 eV": 0.7, "0 to 1.5 eV": 1.02}, "shares_at_the_fermi_level_percent": {"Cr 3d": 90, "Fe 3d": 3, "C 2p": 2, "the rest": 5}, "states_at_the_fermi_level_per_eV_per_atom_of_its_element": {"Cr 3d": 0.76, "Fe 3d": 0.26, "C 2p": 0.058}}, "ground_state": {"method": "r²SCAN", "program": "our DFT code", "energy_above_hull_meV_per_atom": 119, "magnetic_order": "ferrimagnetic"}, "notes_on_the_results": {"notes": ["Within 1.5 eV of the Fermi level the density of states, per eV and atom and averaged over about 0.1 eV, is highest (1.43) at the upper end of that range. Within 1.5 eV of the Fermi level it is lowest (0.60) at +0.05 eV."]}, "run_times": {"this_property": ["Our DFT code, r²SCAN single point with density of states (29 atoms, 6×6×6 k-mesh, 11×11×11 k-mesh for the density of states, spin-polarised): 3.6 min on 16 vCPUs (Intel Xeon)."]}}